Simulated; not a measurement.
{"conductor": "Mo (bcc)", "grain_boundary": "asymmetric 52.2° boundary (3 -4 0)/(2 -11 10) (Σ75)", "guest": "S", "series": ["S at the asymmetric 52.2° boundary (3 -4 0)/(2 -11 10) (Σ75) of Mo (bcc)", "5.37 guests per nm² at the asymmetric 52.2° boundary (3 -4 0)/(2 -11 10) (Σ75) of Mo (bcc)"], "method_of_the_energies": "Plane-wave PAW DFT in our DFT code, at 0 K, without vibrations or spin–orbit coupling. The periodic cell has 308 atoms, and two boundaries about 16 Å apart, which an inversion makes alike. r²SCAN relaxed its atoms (to 0.015 eV/Å, on a coarser mesh, and without the program's test for saddles) and its third vector. The energies are single points on a mesh of 14 k-points in the whole zone, in a single layer along the normal, with a Gaussian smearing of 0.15 eV extrapolated to none, and with the search for lower electronic states on. Those in PBEsol and RPBE are on r²SCAN's structures, scaled evenly to each method's own bulk volume. The plane waves fade out smoothly around 540 eV in r²SCAN, 510 eV in PBEsol and 510 eV in RPBE. The segregation energy is the mean cost of moving a guest to the boundary from the perfect crystal, so a negative one favours the boundary. In the perfect crystal the guest has the lowest of 3 forms that r²SCAN relaxed, in holes that a learned potential proposed or in an atom's place. That cell is fixed, and has 144 sites and 64 k-points. Any of the host's atoms that are gained or lost count at the bulk's energy. The clean boundary has the same cutoffs and k-points.", "method_of_the_resistance": "Landauer transmission at zero bias between two semi-infinite perfect crystals, from plane-wave PAW DFT in our DFT code, in r²SCAN, PBEsol and LAK (the meta-GGA of Lebeda, Aschebrock and Kümmel), all on one structure. The junction's potential comes from a slab of 443 atoms, with about 15 Å or more of each crystal, k-points that span 38 Å or more, a Gaussian smearing of 0.1 eV and no search for lower electronic states. Each crystal's potential comes from a bulk run of its own. The plane waves fade out smoothly around 540 eV in r²SCAN, 510 eV in PBEsol and 570 eV in LAK. The conductance per area, G, is averaged over the electrons' energies at 300 K, with the atoms at rest, and is summed over 32 inequivalent k-points in r²SCAN, on a fixed mesh of 10×6. With G₁ and G₂ the perfect crystals' ballistic conductances, the specific resistance is 1/G − (1/G₁ + 1/G₂)/2, a formula that takes the arriving electrons' directions to be randomised. 1 fΩ m² is 10⁻¹⁵ Ω m². The junction is one boundary of the periodic cell, cut midway to the next on each side, and not relaxed again. The program's second, refined self-consistent run was left out.", "structure_found_by": "The clean boundary is the lowest that r²SCAN relaxed after a search on learned potentials. Each of its repeats was given 8 guests. 2 independent searches, and one more from their best, made 3,174 trials on the learned NEP89 and PET-MAD-XS, many with annealing, that varied the guests' places and the host's atoms. The learned PET-MAD ranked the best, and another learned potential annealed the lowest again. r²SCAN relaxed 11 candidates, and this is the lowest that ended soundly, as the relaxation's mesh ranked them. No larger repeat was tried, and the search kept the boundary to a layer about 10 Å thick. The host could rebuild, so the added resistance includes any change of the host's own form, and the segregation energy any gain that the clean boundary's search had missed.", "tests": "For three lone O and C atoms at such boundaries in Ru and Cu, finer meshes at the boundary changed the segregation energy by at most 0.025 eV (2.5%). A finer sum over k-points, with 15 Å of each crystal in place of 11, changed the added resistance by at most 3% of itself. Thicker grains weren't tested with a guest. Without one, grains about 1.7 times as thick changed the resistance by 7% in MoSi2, by 4% in Cu and by under 2% in seven other conductors. On 15 ordered grain boundaries in 11 conductors, 25 Å of each crystal in the slab changed the resistance by at most 0.5%. As a second code, SIESTA with TBtrans repeated 21 of our smaller general boundaries and faults in PBEsol, on the same structures and by the same formula. Of those, 9 had guests, and all were drawn at random. Our DFT code's whole resistance differed from SIESTA's by a median 0.9%, and by at most 19%.", "lab_check": "We found no usable measurement of what a known amount of an impurity adds to a boundary's resistance. On elemental metals' clean boundaries this method missed its lab check, as in earlier studies, since real polycrystals resisted up to several times as much. These energies haven't been compared with measurements.", "geometry": {"chosen": "At random, from the boundaries with unlike planes on the two sides that fit a small periodic cell, are turned by over 15° and lie over 10° from a symmetric one, leaving out those near Σ3 to Σ11. It stands for a general boundary, but isn't a draw from a real film's.", "lower grain": {"plane": "(3 -4 0)", "along_x": "[0 0 -1]"}, "upper grain": {"plane": "(2 -11 10)", "along_x": "[-1 -2 -2]"}, "disorientation_deg": 52.2, "that_smallest_equivalent_rotation's_axis_from_the_boundary's_normal_deg": 90, "sigma": 75, "largest_strain_of_either_grain_in_the_plane_percent": 0.0, "r²SCAN_lattice_constants_A": [3.151, 3.151, 3.151]}, "doubts": ["Some of these results are doubtful; see the notes after them."], "guests_per_nm2": 5.37, "segregation_energy_eV": {"r²SCAN": -2.73, "PBEsol": -2.35, "RPBE": -2.39}, "resistance": {"r²SCAN": {"specific_resistance_fOhm_m2": 1.22, "conductance_per_fOhm_m2": 0.484, "perfect_crystal's_ballistic_conductance_per_fOhm_m2": {"lower grain": 1.19, "upper grain": 1.17}, "percent_of_channels_reflected": {"lower grain": 59.2, "upper grain": 58.6}, "percent_that_must_reflect_for_want_of_a_channel_at_the_same_wavevector_of_this_cell": {"lower grain": 6.0, "upper grain": 4.0}, "change_in_the_resistance_on_every_other_k_point_percent": -0.4}, "PBEsol": {"specific_resistance_fOhm_m2": 1.14, "conductance_per_fOhm_m2": 0.5083, "perfect_crystal's_ballistic_conductance_per_fOhm_m2": {"lower grain": 1.22, "upper grain": 1.21}, "percent_of_channels_reflected": {"lower grain": 58.5, "upper grain": 57.9}, "percent_that_must_reflect_for_want_of_a_channel_at_the_same_wavevector_of_this_cell": {"lower grain": 5.0, "upper grain": 4.0}, "change_in_the_resistance_on_every_other_k_point_percent": -0.6}, "LAK": {"specific_resistance_fOhm_m2": 1.31, "conductance_per_fOhm_m2": 0.4573, "perfect_crystal's_ballistic_conductance_per_fOhm_m2": {"lower grain": 1.15, "upper grain": 1.13}, "percent_of_channels_reflected": {"lower grain": 60.1, "upper grain": 59.4}, "percent_that_must_reflect_for_want_of_a_channel_at_the_same_wavevector_of_this_cell": {"lower grain": 6.0, "upper grain": 4.0}, "change_in_the_resistance_on_every_other_k_point_percent": -0.1}}, "its_range_across_methods_as_percent_of_their_mean": 13.2, "resistivity_that_one_such_boundary_across_a_line_every_10_nm_would_add_uOhm_cm": {"r²SCAN": 12.2, "PBEsol": 11.4, "LAK": 13.1}, "the_clean_boundary": {"r²SCAN_energy_J_m2": 2.03, "specific_resistance_fOhm_m2": {"r²SCAN": 0.945, "PBEsol": 0.906, "LAK": 0.999}}, "added_resistance": {"fOhm_m2": {"r²SCAN": 0.272, "PBEsol": 0.239, "LAK": 0.308}, "as_percent_of_the_clean": {"r²SCAN": 28.8, "PBEsol": 26.4, "LAK": 30.8}, "agreement": "Every method has the resistance rise.", "fOhm_m2_on_every_other_k_point": {"r²SCAN": 0.271, "PBEsol": 0.233, "LAK": 0.308}}, "the_boundary": {"about": "In r²SCAN, against the perfect crystal with as many atoms. An atom is disturbed if its dozen or so nearest neighbours lie, as a root mean square, over 0.27 Å from their places on either side. Those counts, the distances and the holes are of the host's atoms alone. A guest's neighbours reach to 1.25 times its shortest bond to another element, allowing for the atoms' sizes.", "guests": [{"height_over_the_boundary's_plane_A": -0.7, "neighbours_A": [["Mo", 2.41], ["Mo", 2.41], ["Mo", 2.47], ["Mo", 2.48], ["Mo", 2.69], ["Mo", 2.71], ["Mo", 2.76], ["Mo", 2.83], ["Mo", 2.99]], "Voronoi_volume_A3": 14.1, "Bader_charge_e": -1.12}, {"height_over_the_boundary's_plane_A": -0.7, "neighbours_A": [["Mo", 2.42], ["Mo", 2.44], ["Mo", 2.46], ["Mo", 2.48], ["Mo", 2.5], ["Mo", 2.63], ["Mo", 2.63], ["Mo", 2.74]], "Voronoi_volume_A3": 13.8, "Bader_charge_e": -1.2}, {"height_over_the_boundary's_plane_A": -0.7, "neighbours_A": [["Mo", 2.36], ["Mo", 2.38], ["Mo", 2.43], ["Mo", 2.44], ["Mo", 2.47], ["Mo", 2.49]], "Voronoi_volume_A3": 14.8, "Bader_charge_e": -1.11}, {"height_over_the_boundary's_plane_A": -0.1, "neighbours_A": [["Mo", 2.38], ["Mo", 2.42], ["Mo", 2.46], ["Mo", 2.52], ["Mo", 2.54], ["Mo", 2.62]], "Voronoi_volume_A3": 16.6, "Bader_charge_e": -1.11}, {"height_over_the_boundary's_plane_A": 0.5, "neighbours_A": [["Mo", 2.44], ["Mo", 2.45], ["Mo", 2.46], ["Mo", 2.46], ["Mo", 2.51], ["Mo", 3.01], ["Mo", 3.04]], "Voronoi_volume_A3": 16.4, "Bader_charge_e": -1.06}, {"height_over_the_boundary's_plane_A": 0.9, "neighbours_A": [["Mo", 2.44], ["Mo", 2.44], ["Mo", 2.48], ["Mo", 2.48], ["Mo", 2.67]], "Voronoi_volume_A3": 17.6, "Bader_charge_e": -1.01}, {"height_over_the_boundary's_plane_A": 0.6, "neighbours_A": [["Mo", 2.34], ["Mo", 2.37], ["Mo", 2.38], ["Mo", 2.39], ["Mo", 2.55], ["Mo", 2.85]], "Voronoi_volume_A3": 14.7, "Bader_charge_e": -1.12}, {"height_over_the_boundary's_plane_A": 0.3, "neighbours_A": [["Mo", 2.35], ["Mo", 2.41], ["Mo", 2.44], ["Mo", 2.51], ["Mo", 2.75], ["Mo", 2.77]], "Voronoi_volume_A3": 16.6, "Bader_charge_e": -1.08}], "the_guest_in_the_bulk": {"sort": "in an atom's place", "neighbours_A": [["Mo", 2.56], ["Mo", 2.56], ["Mo", 2.58], ["Mo", 2.59], ["Mo", 2.86], ["Mo", 2.86], ["Mo", 2.89], ["Mo", 2.89], ["Mo", 2.95], ["Mo", 3.17], ["Mo", 3.19], ["Mo", 3.19]], "Voronoi_volume_A3": 15.5, "Bader_charge_e": -1.05}, "host's_atoms_gained_by_each_repeat": -1, "with_the_guests": {"repeat's_area_A2": 148.9, "excess_volume_A3_per_A2": 0.89, "disturbed_atoms_per_nm2": 31.6, "thickness_of_their_layer_A": 5.8, "change_in_pairs_within_3.8_A_per_nm2": {"Mo–Mo": -30.9}, "shortest_distances_A": {"Mo–Mo": {"here": 2.59, "in_the_bulk": 2.73}}, "roomiest_hole's_distance_to_its_atoms_A": {"here": 2.65, "in_the_bulk": 1.76}}, "clean": {"repeat's_area_A2": 148.9, "excess_volume_A3_per_A2": 0.23, "disturbed_atoms_per_nm2": 31.6, "thickness_of_their_layer_A": 5.2, "change_in_pairs_within_3.8_A_per_nm2": {"Mo–Mo": -7.4}, "shortest_distances_A": {"Mo–Mo": {"here": 2.39, "in_the_bulk": 2.73}}, "roomiest_hole's_distance_to_its_atoms_A": {"here": 2.23, "in_the_bulk": 1.76}}}, "structure": {"repeat_in_the_plane_A": [[9.4523, 0.0, 0.0], [-3.1508, 15.7539, 0.0]], "lower_crystal": {"fills_the_heights_below_A": -0.158, "vectors_A": [[-3.1508, 0.0, 0.0], [0.0, -15.7539, 0.0], [1.5754, -2.2055, 0.3151]], "atoms_A": [["Mo", -1.575, 7.877, 0.0]]}, "atoms_between_A": [["Mo", 4.727, 7.875, -0.015], ["Mo", -1.575, 7.877, 0.0], ["Mo", 1.575, 7.879, 0.015], ["Mo", 3.147, 5.696, 0.302], ["Mo", -0.007, 5.692, 0.302], ["Mo", 6.296, 5.694, 0.303], ["Mo", 7.869, 3.496, 0.605], ["Mo", 4.72, 3.494, 0.606], ["Mo", 1.568, 3.495, 0.617], ["Mo", 6.296, 1.279, 0.916], ["Mo", 3.147, 1.277, 0.919], ["Mo", -0.005, 1.28, 0.92], ["Mo", -1.57, 14.8, 1.252], ["Mo", 4.728, 14.789, 1.258], ["Mo", 1.578, 14.788, 1.261], ["Mo", 6.308, 12.573, 1.589], ["Mo", 3.153, 12.571, 1.602], ["Mo", 0.009, 12.561, 1.606], ["Mo", 4.73, 10.384, 1.907], ["Mo", -1.571, 10.373, 1.918], ["Mo", 1.581, 10.382, 1.941], ["Mo", 6.302, 8.179, 2.227], ["Mo", 3.144, 8.19, 2.235], ["Mo", -0.003, 8.182, 2.241], ["Mo", 4.719, 6.006, 2.516], ["Mo", 7.875, 6.002, 2.536], ["Mo", 1.568, 6.003, 2.543], ["Mo", 3.136, 3.82, 2.81], ["Mo", 6.29, 3.822, 2.822], ["Mo", -0.013, 3.824, 2.834], ["Mo", 7.872, 1.605, 3.09], ["Mo", 4.718, 1.591, 3.093], ["Mo", 1.56, 1.602, 3.101], ["Mo", 6.306, 15.122, 3.394], ["Mo", -0.012, 15.115, 3.405], ["Mo", 3.145, 15.117, 3.407], ["Mo", -1.554, 12.913, 3.778], ["Mo", 4.722, 12.912, 3.806], ["Mo", 1.581, 12.912, 3.845], ["Mo", 6.302, 10.695, 4.097], ["Mo", 3.162, 10.718, 4.163], ["Mo", 0.008, 10.675, 4.179], ["Mo", 4.748, 8.494, 4.416], ["Mo", -1.559, 8.48, 4.454], ["Mo", 1.593, 8.444, 4.477], ["Mo", 3.129, 6.283, 4.778], ["Mo", 6.298, 6.298, 4.785], ["Mo", -0.014, 6.306, 4.849], ["Mo", 4.71, 4.153, 5.014], ["Mo", 7.858, 4.155, 5.046], ["Mo", 1.547, 4.177, 5.059], ["Mo", 3.119, 1.97, 5.204], ["Mo", 6.282, 1.957, 5.224], ["Mo", -0.024, 1.951, 5.274], ["Mo", 4.737, 15.5, 5.525], ["Mo", 1.556, 15.491, 5.565], ["Mo", -1.559, 15.466, 5.573], ["Mo", 6.345, 13.113, 5.889], ["Mo", 0.037, 13.195, 6.026], ["Mo", 3.167, 13.227, 6.065], ["Mo", 1.591, 10.887, 6.273], ["Mo", -1.58, 11.061, 6.321], ["Mo", 4.736, 11.076, 6.42], ["Mo", 6.295, 8.848, 6.466], ["Mo", 3.191, 8.749, 6.524], ["Mo", -0.067, 8.728, 6.77], ["Mo", 4.71, 6.515, 7.005], ["Mo", 7.842, 6.543, 7.185], ["Mo", 1.558, 6.569, 7.236], ["Mo", 6.312, 4.387, 7.289], ["Mo", 3.131, 4.368, 7.3], ["Mo", -0.05, 4.361, 7.338], ["S", 3.165, 15.616, 7.35], ["S", 6.257, 14.967, 7.35], ["Mo", 4.723, 2.2, 7.354], ["S", 3.119, 0.286, 7.364], ["Mo", 1.552, 2.202, 7.366], ["Mo", 7.796, 2.11, 7.379], ["S", 1.602, 12.59, 7.93], ["S", 1.755, 9.067, 8.36], ["S", -1.261, 10.001, 8.495], ["S", 5.681, 8.0, 8.606], ["Mo", 5.985, 12.989, 8.753], ["Mo", -0.879, 12.417, 8.758], ["S", 4.73, 10.907, 8.894], ["Mo", 3.371, 13.821, 9.034], ["Mo", 0.742, 14.557, 9.139], ["Mo", -1.763, 15.331, 9.213], ["Mo", 8.225, 0.174, 9.323], ["Mo", 5.65, 0.911, 9.492], ["Mo", 2.986, 1.696, 9.582], ["Mo", 0.261, 2.456, 9.622], ["Mo", 7.121, 3.167, 9.658], ["Mo", 4.514, 3.895, 9.669], ["Mo", 1.849, 4.625, 9.676], ["Mo", -0.783, 5.406, 9.745], ["Mo", 3.412, 6.808, 9.862], ["Mo", 6.079, 6.039, 9.877], ["Mo", 0.785, 7.544, 10.102], ["Mo", 7.645, 8.324, 10.205], ["Mo", 4.956, 9.08, 10.549], ["Mo", 2.375, 9.794, 10.574], ["Mo", -0.205, 10.576, 10.699], ["Mo", 6.6, 11.25, 10.771], ["Mo", 3.95, 11.992, 10.939], ["Mo", 1.355, 12.723, 11.022], ["Mo", -1.301, 13.478, 11.112], ["Mo", 5.554, 14.193, 11.247], ["Mo", 2.929, 14.917, 11.417], ["Mo", 0.315, 15.673, 11.513], ["Mo", 0.827, 0.647, 11.569], ["Mo", 7.66, 1.377, 11.682], ["Mo", 5.045, 2.144, 11.785], ["Mo", 2.408, 2.881, 11.834], ["Mo", -0.221, 3.617, 11.911], ["Mo", 6.607, 4.332, 11.99], ["Mo", 3.953, 5.107, 12.018], ["Mo", 1.338, 5.822, 12.1], ["Mo", -1.287, 6.535, 12.236], ["Mo", 5.547, 7.255, 12.383], ["Mo", 2.901, 8.006, 12.461], ["Mo", 0.284, 8.717, 12.577], ["Mo", 7.12, 9.456, 12.709], ["Mo", 4.485, 10.22, 12.92], ["Mo", 1.863, 10.93, 12.974], ["Mo", -0.766, 11.654, 13.084], ["Mo", 6.073, 12.396, 13.189], ["Mo", 3.444, 13.152, 13.357], ["Mo", 0.815, 13.854, 13.434], ["Mo", -1.8, 14.606, 13.544], ["Mo", 5.032, 15.346, 13.661], ["Mo", 5.551, 0.334, 13.776], ["Mo", 2.923, 1.073, 13.865], ["Mo", 0.3, 1.822, 13.946], ["Mo", 7.131, 2.561, 14.036], ["Mo", 4.495, 3.3, 14.123], ["Mo", 1.876, 4.039, 14.199], ["Mo", -0.746, 4.78, 14.275], ["Mo", 6.067, 5.499, 14.374], ["Mo", 3.438, 6.229, 14.467], ["Mo", 0.822, 6.973, 14.575], ["Mo", 7.65, 7.701, 14.688], ["Mo", 5.015, 8.426, 14.818], ["Mo", 2.38, 9.16, 14.935], ["Mo", -0.235, 9.895, 15.053], ["Mo", 6.605, 10.631, 15.189], ["Mo", 3.973, 11.36, 15.306], ["Mo", 1.338, 12.099, 15.421], ["Mo", -1.287, 12.831, 15.534], ["Mo", 5.544, 13.564, 15.653], ["Mo", 2.915, 14.297, 15.761], ["Mo", 0.289, 15.038, 15.868], ["Mo", 0.817, 0.01, 15.959], ["Mo", 7.646, 0.75, 16.054], ["Mo", 5.02, 1.496, 16.139], ["Mo", 2.396, 2.231, 16.226]], "upper_crystal": {"fills_the_heights_above_A": 16.278, "vectors_A": [[-9.4523, 0.0, 0.0], [3.1508, -15.7539, 0.0], [-2.6256, 0.7352, 0.105]], "atoms_A": [["Mo", 2.396, 2.231, 16.226]]}}, "notes_on_the_results": {"doubts": ["The host has changed its form, which the added resistance includes. With the guests taken out again, r²SCAN relaxes it to 0.58 eV a repeat above the clean form, where it has 0.954 fΩ m² against the clean form's 0.945.", "Fewer than two of the independent searches ended on a form that r²SCAN puts within 0.03 J/m² of this one, so a lower one may well exist."]}, "run_times": ["search for the boundary's low forms, on the learned potentials NEP89, PET-MAD-XS and PET-MAD, 3 runs: 4,721 to 4,765 s each on 32 vCPUs (AMD EPYC, Intel Xeon).", "anneals by molecular dynamics, and relaxations with a learned potential, and not DFT (310 atoms): 678 s on one shared H100.", "r²SCAN relaxation of a form of the boundary, in our DFT code, 11 runs (308 to 310 atoms): 24 to 38 s each on one H100.", "r²SCAN single points of the grains' perfect crystals, in our DFT code, 2 runs (1 atoms): 7 to 11 s each on one H200.", "r²SCAN relaxation of the clean boundary, in our DFT code (294 atoms): 13 s on one H200.", "relaxations of the guest in the perfect crystal's holes, on the learned potential PET-MAD (145 atoms): 104 s on 32 vCPUs (AMD EPYC).", "r²SCAN relaxation of the guest in the perfect crystal, in our DFT code, 3 runs (144 to 145 atoms): 14 to 29 s each on one H200.", "r²SCAN single point of the perfect supercell, in our DFT code, 2 runs (144 atoms): 8 to 79 s each on one H200.", "r²SCAN single point of the guest in the perfect crystal, in our DFT code (144 atoms): 94 s on one H200.", "PBEsol relaxation of the bulk, in our DFT code (1 atoms): 7 s on 16 vCPUs (AMD EPYC).", "PBEsol single point of the guest in the perfect crystal, in our DFT code (144 atoms): 56 s on one H200.", "PBEsol single point of the perfect supercell, in our DFT code (144 atoms): 38 s on one H200.", "RPBE relaxation of the bulk, in our DFT code (1 atoms): 9 s on 16 vCPUs (AMD EPYC).", "RPBE single point of the guest in the perfect crystal, in our DFT code (144 atoms): 61 s on one H200.", "RPBE single point of the perfect supercell, in our DFT code (144 atoms): 38 s on one H200.", "r²SCAN single point of the bicrystal with its guests, in our DFT code (308 atoms): 188 s on one H100.", "PBEsol single point of the bicrystal with its guests, in our DFT code (308 atoms): 112 s on one H100.", "PBEsol single points of the grains' perfect crystals, in our DFT code (1 atoms): 12 s on one H200.", "RPBE single point of the bicrystal with its guests, in our DFT code (308 atoms): 101 s on one H100.", "RPBE single points of the grains' perfect crystals, in our DFT code (1 atoms): 12 s on one H200.", "r²SCAN single point of the bicrystal, in our DFT code (294 atoms): 154 s on one H200.", "PBEsol single point of the bicrystal, in our DFT code (294 atoms): 83 s on one H200.", "RPBE single point of the bicrystal, in our DFT code (294 atoms): 97 s on one H100.", "r²SCAN transmission in our DFT code, 2 runs (435 to 443 atoms): 918 to 936 s each on one H100.", "PBEsol transmission in our DFT code (443 atoms): 809 s on one H100.", "LAK transmission in our DFT code (443 atoms): 1,016 s on one H100.", "r²SCAN transmission in our DFT code (436 atoms): 521 s on one H200.", "PBEsol transmission in our DFT code (436 atoms): 451 s on one H200.", "LAK transmission in our DFT code (436 atoms): 591 s on one H200.", "r²SCAN relaxation of the boundary with its guests taken out again, in our DFT code (292 atoms): 43 s on one H100."]}